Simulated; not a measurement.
{"formula": "HfZrMoZn", "space_group": "P4mm", "property": "Bader charges", "method": {"name": "r²SCAN, with Bader's analysis of the density", "program": "our DFT code", "known_error": "In our tests on over 100 crystals, our DFT code's and VASP's mean charges of an element differed by 0.01 e in the median, and by about 0.3 e at most, in perchlorates, where our DFT code's match a calculation with all the electrons."}, "notes": ["A Bader charge is not an oxidation state: in a salt it's usually smaller, and in an alloy it also counts how the atoms share the space.", "Our own script averages the atoms' charges, and gives any maximum of the density on a bond between two like atoms of a non-metal or metalloid to those atoms.", "Electrons between the atoms, as in an electride, count as an atom's unless the density has a maximum there.", "The values leave out spin–orbit coupling."], "values": {"mean_charges_e": {"Hf": 1.09, "Zr": 1.14, "Mo": -1.22, "Zn": -1.01}, "mean_basin_volumes_Å3": {"Hf": 15.8, "Zr": 15.7, "Mo": 22.3, "Zn": 19.9}}, "structure": {"cell": {"a": 3.39, "c": 6.408}, "sites": [["Hf", "1a", 0, 0, 0], ["Zr", "1a", 0, 0, 0.4816], ["Mo", "1b", 0.5, 0.5, 0.2384], ["Zn", "1b", 0.5, 0.5, 0.7461]], "relaxed_in": "r²SCAN", "starting_structure": "a calculated one from the Alexandria database"}, "ground_state": {"method": "r²SCAN", "program": "our DFT code", "energy_above_hull_meV_per_atom": 36, "magnetic_order": "none"}, "run_times": {"this_property": ["Our DFT code, r²SCAN single point with Bader charges (4 atoms, 2,744 k-points): 36 s on 4 vCPUs (AMD EPYC)."]}}